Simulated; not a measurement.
{"formula": "Ti5Ir4Pt", "space_group": "P4/mmm", "property": "Mössbauer parameters", "of": {"nucleus": "193Ir"}, "method": {"name": "r²SCAN", "program": "dft", "known_error": "These runs use the DFT code's usual PAW data, as the ground state did."}, "notes": ["The hyperfine field rests on the calculated magnetic order, leaves out its orbital and dipolar parts, which can be as large, and isn't given as a value. It has hardly been tested at this nucleus, and may be several times off.", "Spin–orbit coupling is left out, which can move the gradients at and beside Ir and Pt. In our tests it moved some heavy elements' by next to nothing, and Bi's in Bi₂Se₃ by over half.", "The gradients are those of the magnetic state, whose order, uneven filling of the orbitals or slight distortion can give a site a gradient or an asymmetry that the structure's symmetry forbids.", "The remaining notes are on the crystal's structure and ground state.", "r²SCAN can give a metal moments that are too large, or that the real one lacks, and can choose the wrong order."], "caution": "The crystal's structure or ground state is in some doubt; see the notes after the results.", "structure": {"cell": {"a": 2.904, "c": 17.797}, "sites": [["Ti", "1a", 0, 0, 0], ["Ti", "2g", 0, 0, 0.1969], ["Ti", "2g", 0, 0, 0.3931], ["Ir", "2h", 0.5, 0.5, 0.1013], ["Ir", "2h", 0.5, 0.5, 0.2928], ["Pt", "1d", 0.5, 0.5, 0.5]], "relaxed_in": "r²SCAN", "starting_structure": "a calculated one from the Alexandria database"}, "values": {"sites": {"Ir1": {"isomer_shift_mm_per_s": 1.35, "quadrupole_splitting_mm_per_s": 1.61, "Vzz_1e21_V_per_m2": 10.4, "asymmetry": 0, "Vzz_axis": "along c", "contact_hyperfine_field_T": null}, "Ir2": {"isomer_shift_mm_per_s": 1.37, "quadrupole_splitting_mm_per_s": 1.03, "Vzz_1e21_V_per_m2": 6.69, "asymmetry": 0, "Vzz_axis": "along c", "contact_hyperfine_field_T": null}}, "mean_isomer_shift_mm_per_s": 1.36}, "ground_state": {"method": "r²SCAN", "program": "dft", "energy_above_hull_meV_per_atom": 27, "magnetic_order": "antiferromagnetic", "kind_of_order_is_decided_in_this_method": false}, "notes_on_the_results": {"notes": ["The parameters are for atoms at rest. Velocities are for the γ ray of 73 keV. The splitting has the sign of eQVzz, for the ground level's tabulated quadrupole moment Q of +751 mb (Stone, IAEA, INDC(NDS)-0833, 2021). A site's number counts its element's sites in the structure's order.", "At Ir1 the calculation gives a contact hyperfine field of size 0.6 T.", "At Ir2 the calculation gives a contact hyperfine field of size 13.1 T.", "By Löwdin's projections in the DFT code, Ir1's d orbitals hold 8.00 electrons, and dxy + dx²−y² − (dxz + dyz)/2 − dz² is −0.09, with z along the axis of Vzz; Ir2's d orbitals hold 7.98 electrons, and dxy + dx²−y² − (dxz + dyz)/2 − dz² is −0.06, with z along the axis of Vzz. These counts move charge from anions to cations, so they compare only between sites with like neighbours, and to about 0.03 electron. A positive imbalance makes Vzz more positive, but uneven p orbitals, which aren't counted, often outweigh it.", "The isomer shift is against Ir metal, from the density at the nucleus by a straight line that is fitted to the measured shifts of 7 sites. So few sites make the known error itself unsure, and five of them are complex ions, which we calculated in salts of our own choice.", "The remaining notes are on the crystal's structure and ground state.", "The magnetic order is undecided, since the lowest states are too close to rank with confidence."]}, "run_times": {"this_property": ["r²SCAN single point with electric field gradients (20 atoms, 648 k-points, spin-polarised): 5.5 min on 16 vCPUs (Intel Xeon).", "r²SCAN single point with electric field gradients on a coarser k-mesh as a check (20 atoms, 288 k-points, spin-polarised): 6.2 min on 4 vCPUs (Intel Xeon).", "r²SCAN single point (20 atoms, 288 k-points, spin-polarised): 57 s on 16 vCPUs (AMD EPYC).", "Together these used 2.1 vCPU-hours."]}}